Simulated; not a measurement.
{"material": "amorphous SiO₂/largely crystalline HfO₂ with an oxide layer of 75% Ag and 25% Sr", "family": "dipole layers between amorphous silica and largely crystalline hafnia", "design": {"dopant": "Ag", "codopant": "Sr", "share": 25}, "added_cations_1e14_per_cm2": {"Ag": 5.44, "Sr": 1.81}, "method": "Learned potentials made this structure. NEP89 quenched the two films, and PET-MAD relaxed them, and then, with every mass set to 25 u, melted the middle of the stack at 5000 K, held it at 3200 K for 4.5 ps, cooled it to 1400 K in 9 ps and then to 100 K, and relaxed it. r²SCAN at 500 eV (PAW, Γ point, dipole correction) then relaxed it for up to 12 steps, towards 0.12 eV/Å. Atoms tagged 0 stayed where the potentials put them, and those tagged 2 moved as one body. The undoped stacks' and crystalline oxides' values were calculated beforehand in the DFT code, with the same PAW files. A threshold shift is the vacuum step of a blank, which is the same stack with a layer of HfO₂, less this stack's.", "check_against_measurements": "This method missed its check: for six elements, differences between mean shifts were 0.32 V off, where 0.25 was allowed and predicting no change gives 0.44. That supports a large change's direction, and not its size. The other quantities are unchecked. No measured shift was compared for Ag. Measured with Sr alone, in other stacks: the most negative of five caps of unknown dose (Kirsch et al., Applied Physics Letters, 2008), whose shifts were 0.25 to 0.6 V in size (Sivasubramani et al., VLSI Symposium 2007).", "limits": "There is no silicon channel, gate metal or fixed charge, and the layer was put at the interface by hand. The potentials have no explicit long-range electrostatics. PET-MAD's energies favour large dipoles more than r²SCAN's do, so it probably exaggerates differences between layers. The slab's free faces can set its gap. The melt's height is fixed by an assumed volume for each oxide, which the added thickness mostly repeats.", "note": "This is one small glass. Its step scatters from glass to glass by 0.6 to 1.2 V, depending on the layer, so only the mean of many is a prediction. A state's shares are as the DFT code divides it among the atoms, and another division would give other shares.", "zero_of_the_shifts": "The blank only adds HfO₂ to HfO₂, which should shift nothing, yet its vacuum step lies 0.26 ± 0.05 V from that of the stack with no layer, for an unknown cause. So the zero of these shifts is unsure by about that much, and those from the blank were mostly more negative than the measured ones.", "threshold_shift_of_all_cells_V": {"mean": -1.051, "standard_error": 0.075, "cells": 123, "mean_from_the_stack_with_no_layer": -0.787}, "r2SCAN": {"vacuum_step_hafnia_less_silica_eV": 0.997, "slab_gap_eV": 1.539, "highest_filled_state_shares": {"O": 0.44, "Si": 0.0, "Hf": 0.02, "Ag": 0.53, "Sr": 0.0}, "lowest_empty_state_shares": {"O": 0.48, "Si": 0.08, "Hf": 0.0, "Ag": 0.44, "Sr": 0.0}, "threshold_shift_V": -2.168, "largest_force_left_eV_per_angstrom": 0.075, "dopants": {"Ag": {"effective_coordination_number": 2.9, "oxygen_bond_angstrom": 2.26, "share_of_its_oxygens_on_Si": 0.69, "share_of_its_oxygens_on_Hf": 0.5}, "Sr": {"effective_coordination_number": 5.14, "oxygen_bond_angstrom": 2.544, "share_of_its_oxygens_on_Si": 0.33, "share_of_its_oxygens_on_Hf": 0.75}}, "Si_O_Si_bridges": 45, "oxygens_on_one_Si": 6, "O_O_bonds": 0}, "structure_from_the_learned_potentials": {"cell_angstrom": [10.5, 10.5, 29.0], "elements": "O O O O O Si Si O O O O O O O Si O O Si O O O Si Si Si Si O O Si O O O Si O Si O O O O O O O Si O O O Si O Si O O Si Si O O Si O Si O O Si Si O O O Si O Si O O Si O Si Hf Hf Hf Hf Hf O O O O Hf O O Hf O Hf Hf Hf O O O O Hf O Hf O O O O O O O O O O O O O O O Hf Hf O Hf O Hf O O O Hf O Hf O O O O Hf O Hf O Hf Hf Hf O O O O O O O O O Hf O O Ag Ag Ag O Sr Ag Ag O Sr O Ag", "tags": "1110111100111110000111101000101100000110110110000100000100101100011000012121212121222121221112221112222122112112122122121111221111112122122122111111111111111", "positions_angstrom": [[3.932, 8.111, 13.246], [2.73, 7.862, 10.779], [2.252, 4.524, 10.153], [6.349, 4.383, 5.923], [6.912, 8.961, 9.44], [3.53, 7.146, 12.038], [2.077, 4.531, 11.785], [4.891, 6.401, 11.488], [3.03, 7.819, 6.276], [0.044, 4.913, 8.654], [10.413, 0.328, 10.044], [8.522, 2.83, 12.202], [7.712, 10.104, 11.713], [7.121, 4.944, 11.499], [4.411, 0.775, 14.401], [4.617, 9.996, 6.444], [5.6, 1.878, 5.93], [1.66, 4.864, 8.71], [2.139, 3.711, 7.678], [2.491, 5.932, 12.45], [7.397, 7.493, 11.549], [7.113, 3.349, 11.485], [2.499, 8.983, 9.642], [7.954, 4.515, 6.188], [6.428, 6.315, 10.997], [3.749, 8.804, 8.624], [10.024, 2.492, 7.609], [2.183, 3.877, 6.057], [6.825, 2.836, 9.954], [4.959, 3.397, 8.003], [0.602, 9.656, 12.518], [10.05, 2.973, 11.567], [3.728, 3.622, 5.627], [8.817, 10.15, 6.324], [9.662, 0.844, 5.592], [1.021, 2.878, 5.462], [1.15, 9.013, 8.622], [5.858, 2.78, 12.339], [6.423, 6.378, 9.377], [2.187, 6.271, 8.115], [0.483, 4.23, 12.042], [4.315, 2.351, 11.971], [5.723, 0.973, 8.402], [9.373, 8.529, 10.085], [2.317, 10.419, 10.502], [6.803, 7.678, 8.474], [1.872, 5.429, 5.648], [10.202, 9.527, 9.106], [5.679, 7.827, 7.305], [5.631, 10.208, 14.604], [5.149, 3.364, 6.375], [10.038, 2.383, 5.981], [9.385, 9.998, 7.825], [8.171, 4.303, 7.803], [5.798, 0.552, 6.82], [4.321, 2.184, 10.319], [9.48, 3.697, 8.551], [8.848, 3.365, 5.441], [0.567, 1.755, 11.909], [4.233, 8.568, 7.11], [7.908, 8.856, 10.767], [9.553, 3.099, 10.029], [7.244, 10.468, 6.44], [8.555, 5.945, 5.671], [9.135, 7.288, 6.39], [3.136, 3.412, 12.306], [5.482, 2.368, 9.171], [8.223, 7.359, 7.749], [0.26, 7.228, 6.568], [1.817, 6.752, 6.603], [8.934, 8.699, 5.589], [0.849, 0.207, 11.402], [0.856, 1.408, 23.122], [6.016, 2.941, 16.261], [3.45, 3.159, 22.038], [8.9, 8.395, 19.019], [8.698, 6.659, 22.014], [3.44, 3.272, 19.93], [2.334, 4.907, 21.742], [3.968, 6.772, 19.835], [7.579, 4.91, 21.73], [2.185, 3.328, 17.851], [4.821, 3.163, 23.511], [7.263, 10.153, 23.548], [6.115, 1.407, 23.134], [8.668, 10.3, 19.898], [3.451, 6.66, 22.035], [9.274, 2.563, 16.47], [8.696, 10.158, 22.013], [2.007, 3.156, 23.559], [9.651, 1.574, 18.266], [4.174, 2.304, 17.44], [3.584, 10.111, 19.95], [6.116, 4.908, 23.131], [10.065, 3.158, 23.489], [0.86, 4.906, 23.124], [8.965, 7.499, 17.192], [6.904, 8.169, 18.652], [1.937, 1.512, 18.81], [4.86, 1.415, 21.552], [4.861, 8.409, 21.551], [7.264, 6.659, 23.545], [2.006, 6.659, 23.551], [6.064, 4.869, 16.17], [7.58, 8.408, 21.727], [10.107, 1.412, 21.533], [7.351, 1.815, 17.317], [8.659, 3.154, 19.972], [10.108, 8.412, 21.534], [7.762, 2.855, 15.139], [6.452, 5.59, 18.747], [6.117, 8.406, 23.129], [7.134, 6.405, 17.112], [7.264, 3.16, 23.547], [0.859, 8.41, 23.122], [5.929, 2.857, 19.426], [3.449, 10.162, 22.034], [4.82, 10.162, 23.506], [8.768, 4.514, 17.378], [2.005, 10.159, 23.555], [4.282, 1.476, 19.29], [9.031, 6.609, 19.858], [7.486, 1.56, 19.253], [5.944, 0.182, 19.21], [10.066, 6.66, 23.489], [4.82, 6.66, 23.511], [0.302, 9.254, 18.712], [5.064, 8.733, 19.357], [3.469, 4.953, 17.805], [4.771, 4.864, 19.396], [3.259, 10.49, 15.212], [9.53, 4.763, 19.192], [8.697, 3.159, 22.014], [0.304, 0.599, 19.449], [2.332, 1.411, 21.739], [10.108, 4.907, 21.536], [0.819, 3.024, 16.435], [2.335, 8.412, 21.741], [4.858, 4.913, 21.552], [2.659, 7.494, 15.663], [10.064, 10.164, 23.488], [7.579, 1.408, 21.736], [4.854, 2.259, 14.807], [4.344, 8.596, 15.606], [4.139, 8.705, 17.609], [4.019, 0.978, 12.772], [1.455, 8.516, 14.138], [9.532, 9.285, 16.131], [2.093, 1.734, 9.041], [0.917, 4.664, 18.753], [7.847, 0.786, 13.821], [4.029, 5.68, 15.619], [5.574, 9.381, 12.28], [5.988, 7.524, 15.926], [2.154, 7.143, 18.078], [9.614, 0.805, 15.436], [1.235, 0.601, 15.408]]}, "structure_after_r2SCAN": {"cell_angstrom": [10.5, 10.5, 29.0], "elements": "O O O O O Si Si O O O O O O O Si O O Si O O O Si Si Si Si O O Si O O O Si O Si O O O O O O O Si O O O Si O Si O O Si Si O O Si O Si O O Si Si O O O Si O Si O O Si O Si Hf Hf Hf Hf Hf O O O O Hf O O Hf O Hf Hf Hf O O O O Hf O Hf O O O O O O O O O O O O O O O Hf Hf O Hf O Hf O O O Hf O Hf O O O O Hf O Hf O Hf Hf Hf O O O O O O O O O Hf O O Ag Ag Ag O Sr Ag Ag O Sr O Ag", "tags": "1110111100111110000111101000101100000110110110000100000100101100011000012121212121222121221112221112222122112112122122121111221111112122122122111111111111111", "positions_angstrom": [[3.814, 8.186, 13.202], [2.675, 7.84, 10.737], [2.231, 4.537, 10.153], [6.349, 4.383, 5.923], [6.902, 8.97, 9.42], [3.466, 7.178, 12.026], [2.034, 4.554, 11.789], [4.844, 6.455, 11.48], [3.03, 7.819, 6.276], [0.044, 4.913, 8.654], [10.429, 0.38, 9.962], [8.488, 2.852, 12.195], [7.597, 10.124, 11.728], [7.031, 4.951, 11.513], [4.072, 0.866, 14.317], [4.617, 9.996, 6.444], [5.6, 1.878, 5.93], [1.66, 4.864, 8.71], [2.139, 3.711, 7.678], [2.439, 5.962, 12.437], [7.378, 7.502, 11.535], [7.069, 3.358, 11.497], [2.491, 8.991, 9.639], [7.954, 4.515, 6.188], [6.382, 6.338, 11.007], [3.749, 8.804, 8.624], [10.024, 2.492, 7.609], [2.183, 3.877, 6.057], [6.808, 2.849, 9.954], [4.959, 3.397, 8.003], [0.478, 9.633, 12.371], [10.019, 2.984, 11.572], [3.728, 3.622, 5.627], [8.817, 10.15, 6.324], [9.662, 0.844, 5.592], [1.021, 2.878, 5.462], [1.15, 9.013, 8.622], [5.818, 2.727, 12.316], [6.408, 6.388, 9.379], [2.187, 6.271, 8.115], [0.443, 4.248, 12.037], [4.254, 2.364, 11.951], [5.723, 0.973, 8.402], [9.341, 8.582, 10.101], [2.31, 10.421, 10.483], [6.803, 7.678, 8.474], [1.872, 5.429, 5.648], [10.202, 9.527, 9.106], [5.679, 7.827, 7.305], [5.297, 10.337, 14.625], [5.149, 3.364, 6.375], [10.038, 2.383, 5.981], [9.385, 9.998, 7.825], [8.171, 4.303, 7.803], [5.798, 0.552, 6.82], [4.283, 2.215, 10.287], [9.48, 3.697, 8.551], [8.848, 3.365, 5.441], [0.564, 1.776, 11.864], [4.233, 8.568, 7.11], [7.863, 8.889, 10.779], [9.536, 3.106, 10.026], [7.244, 10.468, 6.44], [8.555, 5.945, 5.671], [9.135, 7.288, 6.39], [3.11, 3.455, 12.278], [5.47, 2.37, 9.178], [8.223, 7.359, 7.749], [0.26, 7.228, 6.568], [1.817, 6.752, 6.603], [8.934, 8.699, 5.589], [0.824, 0.233, 11.346], [0.291, 1.67, 23.01], [5.533, 3.117, 16.181], [2.886, 3.42, 21.926], [8.396, 8.663, 18.957], [8.134, 6.92, 21.902], [2.889, 3.518, 19.805], [1.77, 5.169, 21.63], [3.408, 7.029, 19.726], [7.014, 5.171, 21.618], [1.672, 3.592, 17.754], [4.257, 3.424, 23.399], [6.699, 10.414, 23.436], [5.551, 1.668, 23.022], [8.153, 10.58, 19.786], [2.887, 6.922, 21.923], [8.82, 2.85, 16.402], [8.132, 10.42, 21.901], [1.443, 3.418, 23.447], [9.196, 1.9, 18.202], [3.694, 2.534, 17.302], [3.046, 10.346, 19.828], [5.551, 5.17, 23.019], [9.501, 3.42, 23.377], [0.296, 5.168, 23.012], [8.528, 7.776, 17.136], [6.42, 8.437, 18.575], [1.447, 1.746, 18.656], [4.296, 1.676, 21.44], [4.296, 8.67, 21.439], [6.7, 6.92, 23.433], [1.442, 6.92, 23.439], [5.634, 5.032, 16.106], [7.016, 8.669, 21.615], [9.543, 1.673, 21.421], [6.878, 2.033, 17.222], [8.097, 3.424, 19.866], [9.544, 8.674, 21.422], [7.326, 3.045, 15.04], [5.896, 5.867, 18.672], [5.553, 8.668, 23.017], [6.732, 6.576, 17.069], [6.699, 3.421, 23.435], [0.295, 8.671, 23.01], [5.387, 3.11, 19.304], [2.884, 10.423, 21.922], [4.255, 10.423, 23.394], [8.267, 4.824, 17.31], [1.441, 10.421, 23.443], [3.743, 1.714, 19.176], [8.482, 6.848, 19.751], [6.944, 1.816, 19.169], [5.413, 0.428, 19.114], [9.502, 6.921, 23.377], [4.255, 6.922, 23.399], [-0.206, 9.548, 18.606], [4.566, 8.976, 19.278], [2.95, 5.194, 17.692], [4.224, 5.122, 19.297], [2.865, 10.603, 15.049], [9.043, 5.014, 19.157], [8.132, 3.421, 21.902], [-0.187, 0.874, 19.367], [1.768, 1.672, 21.627], [9.544, 5.168, 21.424], [0.326, 3.351, 16.31], [1.77, 8.674, 21.629], [4.294, 5.175, 21.439], [2.318, 7.601, 15.554], [9.499, 10.426, 23.376], [7.015, 1.67, 21.624], [4.453, 2.382, 14.654], [3.99, 8.72, 15.55], [3.686, 8.894, 17.51], [3.864, 0.967, 12.645], [1.094, 8.587, 14.103], [9.153, 9.555, 16.118], [2.082, 1.76, 9.064], [0.415, 4.896, 18.693], [7.498, 0.932, 13.866], [3.628, 5.767, 15.473], [5.557, 9.351, 12.416], [5.635, 7.682, 15.824], [1.644, 7.398, 17.955], [9.259, 1.063, 15.409], [0.87, 0.766, 15.363]]}, "run_times": ["melt and quench of 2 cells with the learned potential PET-MAD, 64 runs (157 atoms): 2,708 to 5,599 s each on 4 vCPUs (AMD EPYC, Intel Xeon).", "r²SCAN relaxation, 125 runs (157 atoms): 108 to 845 s each on 16 vCPUs (AMD EPYC, Intel Xeon).", "HSE06 single point, 4 runs (157 atoms): 424 to 968 s each on 16 vCPUs (AMD EPYC, Intel Xeon)."]}